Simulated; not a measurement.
{"series": "O between two crystals of TaSi2(0001)", "what_changes": "its amount", "about": "These values are gathered from the members' own records, and the series may have further members that aren't given here. A pair of members is compared in the methods that have both. The methods disagree on it if two put it in opposite orders, each by more than any stated margin, and it's otherwise too close to tell if one is within that margin. Signs are counted likewise. A percentage is null where the mean size is within the margin. Agreement between methods doesn't show that they're right.", "quantities": [{"quantity": "the specific resistance at 300 K, in fΩ m²", "methods_and_checks": ["Landauer transmission at zero bias between perfect leads, by plane-wave DFT, with every method on one structure. The value is 1/G − (1/G₁ + 1/G₂)/2, where G₁ and G₂ are the ballistic conductances of the two leads alone. A join with foreign atoms is in the lowest form that was found with the conductors' faces free to rearrange, and not as a process would leave it. Leads of one conductor are aligned or twinned, so their clean join has no ordinary grain boundary and little or no resistance, whereas two conductors' has its own. Its values can differ twofold between nearly tied forms, or between repeats. This method missed its lab check. On sharp joins of 27 pairs of elemental metals, the main method differed from the resistances measured in cold, mostly sputtered multilayers by a factor of 1.8 on average, with 16 too high, and several off by over threefold. A magnet counted by a quarter of the sum of its two spins' resistances. Without the 4 pairs that mix most in those samples the mean factor was 1.6. Where two pairs' measurements differ by over 75%, it ordered them rightly 83% of the time. Through a layer of h-BN it was many orders of magnitude under the one measurement, whose transferred sheet may not have been in clean contact. We found no usable measurement for a conducting liner, a residue or a compound's join."], "members": [{"member": "about 3 O atoms per nm²", "note": "It has 3.4 per nm². From the bottom up, the repeat's layers of atoms around the O are 6 Si + 3 Ta / 6 Si + 3 Ta + 1 O (over 0.7 Å) / 1 O / 6 Si + 3 Ta / 6 Si + 3 Ta, with 2.2, 1.2, 1.0 and 2.2 Å between their mean heights. The plane there that the fewest bonds between the leads' atoms cross has 81% as many as in the lower crystal, counting a bond as fading from 2.68 to 2.99 Å. Other forms, in r²SCAN: 2.25 (0.02 J/m² higher) and 3.23 (0.10 J/m² higher).", "r²SCAN": 2.31, "PBEsol": 2.27, "LAK": 2.28, "PBEsol+SOC": 2.26}, {"member": "about 7.5 O atoms per nm²", "note": "It has 6.7 per nm². From the bottom up, the repeat's layers of atoms around the O are 6 Si + 3 Ta / 6 Si + 3 Ta / 2 O / 4 Si + 2 O + 2 Ta (over 0.6 Å) / 6 Si + 3 Ta / 6 Si + 3 Ta, with 2.2, 1.3, 1.1, 2.2 and 2.2 Å between their mean heights. The plane there that the fewest bonds between the leads' atoms cross has 51% as many as in the lower crystal, counting a bond as fading from 2.68 to 2.99 Å.", "r²SCAN": 6.57, "PBEsol": 6.18, "LAK": 6.8, "PBEsol+SOC": 6.05}], "agreement": {"margin": 0.02, "all methods": {"on_each_member's_sign": {"agree": 2, "disagree": 0}, "on_each_pair's_order": {"agree": 1, "disagree": 0}}, "PBEsol against r²SCAN": {"on_each_member's_sign": {"agree": 2, "disagree": 0}, "on_each_pair's_order": {"agree": 1, "disagree": 0}, "mean_difference": -0.215, "mean_absolute_difference_as_percent_of_the_mean_size": 4.8, "mean_absolute_difference_in_changes_between_members_as_percent_of_their_mean_size": 8.2}, "LAK against r²SCAN": {"on_each_member's_sign": {"agree": 2, "disagree": 0}, "on_each_pair's_order": {"agree": 1, "disagree": 0}, "mean_difference": 0.1, "mean_absolute_difference_as_percent_of_the_mean_size": 2.9, "mean_absolute_difference_in_changes_between_members_as_percent_of_their_mean_size": 6.1}, "PBEsol+SOC against r²SCAN": {"on_each_member's_sign": {"agree": 2, "disagree": 0}, "on_each_pair's_order": {"agree": 1, "disagree": 0}, "mean_difference": -0.285, "mean_absolute_difference_as_percent_of_the_mean_size": 6.4, "mean_absolute_difference_in_changes_between_members_as_percent_of_their_mean_size": 11.0}}}, {"quantity": "the least work of separation that was found, with the foreign atoms free to take either face, in J/m²", "methods_and_checks": ["Plane-wave DFT, at 0 K, with the other methods as single points. A join with foreign atoms is in the lowest form that was found with the conductors' faces free to rearrange, and not as a process would leave it. Leads of one conductor are aligned or twinned, so their clean join has no ordinary grain boundary and little or no resistance, whereas two conductors' has its own. Its values can differ twofold between nearly tied forms, or between repeats. The work of separation is the least that was found for a cut at the join, with the foreign atoms free to take any place on either face, so a fast crack may need more. The leads' atoms only relax after each such move, though that can rebuild a face. None comes from or goes to the bulk on parting, so the faces keep any vacancies of the join. Works of adhesion missed our lab check, on 12 similar pairs, nearly all with Cu. Clean cells at 0 K differed from the measurements, most of which were made hot, by 99% of their size on average (10 too high)."], "members": [{"member": "about 3 O atoms per nm²", "note": "It has 3.4 per nm². From the bottom up, the repeat's layers of atoms around the O are 6 Si + 3 Ta / 6 Si + 3 Ta + 1 O (over 0.7 Å) / 1 O / 6 Si + 3 Ta / 6 Si + 3 Ta, with 2.2, 1.2, 1.0 and 2.2 Å between their mean heights. The plane there that the fewest bonds between the leads' atoms cross has 81% as many as in the lower crystal, counting a bond as fading from 2.68 to 2.99 Å. On parting, 2 Si of the leads moved by over 1 Å (up to 1.3), and the work includes whatever that rebuilding gains.", "r²SCAN": 2.96, "PBEsol": 3.42, "RPBE": 2.37}, {"member": "about 7.5 O atoms per nm²", "note": "It has 6.7 per nm². From the bottom up, the repeat's layers of atoms around the O are 6 Si + 3 Ta / 6 Si + 3 Ta / 2 O / 4 Si + 2 O + 2 Ta (over 0.6 Å) / 6 Si + 3 Ta / 6 Si + 3 Ta, with 2.2, 1.3, 1.1, 2.2 and 2.2 Å between their mean heights. The plane there that the fewest bonds between the leads' atoms cross has 51% as many as in the lower crystal, counting a bond as fading from 2.68 to 2.99 Å. On parting, 3 Si + 1 Ta of the leads moved by over 1 Å (up to 3.7), and the work includes whatever that rebuilding gains.", "r²SCAN": 1.99, "PBEsol": 2.23, "RPBE": 1.41}], "agreement": {"margin": 0.05, "all methods": {"on_each_member's_sign": {"agree": 2, "disagree": 0}, "on_each_pair's_order": {"agree": 1, "disagree": 0}}, "PBEsol against r²SCAN": {"on_each_member's_sign": {"agree": 2, "disagree": 0}, "on_each_pair's_order": {"agree": 1, "disagree": 0}, "mean_difference": 0.35, "mean_absolute_difference_as_percent_of_the_mean_size": 14.1, "mean_absolute_difference_in_changes_between_members_as_percent_of_their_mean_size": 22.7}, "RPBE against r²SCAN": {"on_each_member's_sign": {"agree": 2, "disagree": 0}, "on_each_pair's_order": {"agree": 1, "disagree": 0}, "mean_difference": -0.585, "mean_absolute_difference_as_percent_of_the_mean_size": 23.6, "mean_absolute_difference_in_changes_between_members_as_percent_of_their_mean_size": 1.0}}}]}